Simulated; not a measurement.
{"formula": "Ir4Al", "space_group": "I4/m", "property": "optical response and colour of a metal", "method": {"name": "r²SCAN", "program": "dft", "known_error": "In our tests on 21 metals, its reflectance near 633 nm missed the measured one by 4 percentage points in the median, but by 19 to 28 in copper, TiN and AuAl₂, and in an earlier test by 38 in VN."}, "notes": ["The spectrum is that of independent particles, without local fields or spin–orbit coupling. The free electrons' damping isn't calculated, but taken as 0.1 eV. The transitions between bands are smeared by 0.1 eV, and their lifetimes, which would smooth peaks and dips, are left out.", "A reflectance is a flat surface's at normal incidence, and the colour is that of its mirror reflection in daylight. They and ε are means over polarisations. The film is free-standing and has that mean ε, and the sunlight is AM1.5G. The sphere is far smaller than the wavelength, and a value for a range is a mean over photon energy.", "The lowest plasmon is taken as the first energy at which ε₁ rises through zero with an ε₂ under 2, or under 5 if that zero is sharp. The strongest peak of energy loss can lie far higher. Over 8 eV ε₁ often grazes zero, so the plasmon can be many eV wide, and another zero could have counted. Its energy hasn't been tested against measurement."], "structure": {"cell": {"a": 6.041, "c": 3.861}, "sites": [["Ir", "8h", 0.1959, 0.3975, 0], ["Al", "2a", 0, 0, 0]], "relaxed_in": "r²SCAN", "starting_structure": "a calculated one from the Alexandria database"}, "values": {"unscreened_plasma_energy_of_free_electrons_eV": 4.0, "least_unscreened_plasma_energy_over_polarisations_eV": 3.69, "polarisation_of_plasmon_and_onset": "along c", "lowest_plasmon_eV": 15.76, "interband_onset_eV": null, "reflectance_percent": {"450 nm": 67, "550 nm": 67, "633 nm": 67, "650 nm": 68}, "permittivity_at_633_nm": {"ε1": -4.6, "ε2": 44}, "interband_ε2": {"0.5 eV": 52, "0.75 eV": 64, "1 eV": 63, "1.25 eV": 55, "1.5 eV": 61, "2 eV": 42, "3 eV": 23, "5 eV": 8.2}, "plasmonic_quality_−ε1/ε2_at_633_nm": 0.11, "colour_CIELAB": {"L*": 85, "a*": 0, "b*": -1, "C*": 1}, "sunlight_absorbed_by_an_opaque_piece_percent": 33, "daylight_through_a_10_nm_film_percent": 9, "width_of_hyperbolic_range_eV": 0.0, "absorption_of_a_small_sphere_in_water_um2_per_um3": {"400 to 700 nm": 7.4, "700 to 1350 nm": 2.3}, "mean_interband_ε2_from_800_to_2500_nm": 60}, "ground_state": {"method": "r²SCAN", "program": "dft", "energy_above_hull_meV_per_atom": 87, "magnetic_order": "none"}, "notes_on_the_results": {"notes": ["The free electrons' plasma energy is 4.00 eV (3.7 across c and 4.6 along c). The plasmon is given for light polarised along c, where the crystal conducts best. That polarisation's ε₁ first rises through zero at 0.58 eV, but with an ε₂ of 64 that is too damped to count as a plasmon. The lowest zero that is sharp, or has little loss, is the plasmon at 15.76 eV.", "Up to 8 eV, the mean ε₂ of the transitions between bands has a local peak of 68 at 0.9 eV. For light polarised along c, the ε₂ of the transitions between bands is already over 1 at 0.3 eV, the lowest energy that is looked at, so no onset is given. A clear window, in which it stays under 1 just above the plasmon, is looked for only where the plasmon lies under 5 eV.", "The absorption of a small sphere of it in water has no strong, clear peak between 0.5 and 5 eV, but rises to 64 μm² per μm³ by 5 eV. The sphere's plasmon needs ε₁ near −3.5 and a small ε₂.", "From 0.43 eV to 0.58 eV, ε₁ is negative for one polarisation and positive for another, and that is the widest of several such stretches. But to count as hyperbolic it has to be larger in size than ε₂ in both, and no such range is 0.05 eV wide. Within that stretch it comes nearest at 0.49 eV, where ε is 16 + 61i across c and −20 + 75i along c."]}, "run_times": {"this_property": ["r²SCAN single point with independent-particle optics (5 atoms, 864 k-points, 432-point k-mesh for the optics, 80 bands, k·p interpolation between the k-points): 44 s on 4 vCPUs (AMD EPYC)."]}}